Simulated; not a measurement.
{"formula": "Ti2CuGe2", "space_group": "C2/m", "property": "Bader charges", "method": {"name": "r²SCAN, with Bader's analysis of the density", "program": "our DFT code", "known_error": "In our tests on over 100 crystals, our DFT code's and VASP's mean charges of an element differed by 0.01 e in the median, and by about 0.3 e at most, in perchlorates, where our DFT code's match a calculation with all the electrons."}, "notes": ["Sites are numbered by element in the order of the structure's list, and are given only where an element's atoms differ by 0.05 e or more.", "A Bader charge is not an oxidation state: in a salt it's usually smaller, and in an alloy it also counts how the atoms share the space.", "Our own script averages the atoms' charges, and gives any maximum of the density on a bond between two like atoms of a non-metal or metalloid to those atoms.", "Electrons between the atoms, as in an electride, count as an atom's unless the density has a maximum there."], "values": {"mean_charges_e": {"Ti": 1.3, "Cu": -0.53, "Ge": -1.03}, "charges_of_unlike_sites_e": {"Ge1": -0.78, "Ge2": -1.28}, "mean_basin_volumes_Å3": {"Ti": 11.4, "Cu": 14.0, "Ge": 19.4}}, "structure": {"cell": {"a": 9.752, "b": 3.758, "c": 9.251, "beta": 116.94}, "sites": [["Ti", "4i", 0.0119, 0, 0.1769], ["Ti", "4i", 0.1894, 0, 0.6065], ["Cu", "4i", 0.2969, 0, 0.164], ["Ge", "4i", 0.3564, 0, 0.9326], ["Ge", "4i", 0.4585, 0, 0.6095]], "relaxed_in": "r²SCAN", "starting_structure": "a calculated one from the Alexandria database"}, "ground_state": {"method": "r²SCAN", "program": "our DFT code", "energy_above_hull_meV_per_atom": 70, "magnetic_order": "none"}, "run_times": {"this_property": ["Our DFT code, r²SCAN single point with Bader charges (10 atoms, 588 k-points): 16 s on 16 vCPUs (AMD EPYC)."]}}